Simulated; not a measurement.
{"formula": "La6N3SeS2", "space_group": "C2/m", "property": "surface energy and work function", "of": {"face": "(0 0 1)", "terminations": ["Se, with La at 0.50 Å beneath it as cut", "La, with N at 0.81 Å, La at 1.66 Å and S at 2.09 Å beneath it as cut"]}, "method": {"name": "r²SCAN on a slab", "program": "dft", "known_error": "In our r²SCAN tests, work functions were 0.2 eV too low on average and up to 0.7 (37 faces of 16 crystals), and five elements' mean surface energies within 21% of measurement; compounds' are untested."}, "notes": ["The surface stress is rough: in our test on one face of a metal, it went from 0.8 to 1.9 N/m with the mesh and the thickness.", "The cut breaks 23.3 La–La (3.59 to 3.96 Å), 11.7 La–N (2.69 Å) and 8.7 La–Se (3.02 Å) bonds per nm², for the two new faces together.", "The slab's two sides differ, so its energy and stress are their means, and any pair of numbers is in the order of the terminations.", "The slab is bare and stoichiometric. A learned potential (PET-OMat) chose its cut and starting positions, from which r²SCAN relaxed it, with its middle held. A reconstruction may have been missed, and no other thickness was tried."], "structure": {"cell": {"a": 17.581, "b": 3.905, "c": 8.114, "beta": 106.37}, "sites": [["La", "4i", 0.1592, 0, 0.1034], ["La", "4i", 0.1776, 0, 0.5643], ["La", "4i", 0.4911, 0, 0.7777], ["N", "2a", 0, 0, 0], ["N", "4i", 0.3322, 0, 0.6689], ["Se", "2c", 0, 0, 0.5], ["S", "4i", 0.3335, 0, 0.1672]], "relaxed_in": "r²SCAN", "starting_structure": "a calculated one from the Alexandria database", "slab": {"atoms": 24, "thickness_A": 15.6, "surface_cell": {"a": 3.9, "b": 9.0, "gamma": 77.5}}}, "values": {"mean_surface_energy_J_per_m2": 1.19, "work_function_eV": [3.23, 2.68], "mean_tensile_surface_stress_averaged_over_directions_N_per_m": 0.7, "outer_atoms_move_out_from_slab_middle_A": [{"Se": 0.09}, {"La": -0.03}]}, "ground_state": {"method": "r²SCAN", "program": "dft", "energy_above_hull_meV_per_atom": 17, "magnetic_order": "none"}, "notes_on_the_results": {"notes": ["Another cut of this face gives 1.08 J/m².", "Another cut of this face gives 1.13 J/m²."]}, "run_times": {"this_property": ["The learned potential PET-OMat, first guess at the structure, which DFT may not use (12 atoms): 11 s on 4 vCPUs (AMD EPYC).", "The learned potential PET-OMat, screening and relaxations of candidate slabs, 3 runs (at most 112 atoms): from 37 s (1 face) to 3.9 min (16 faces) on 16 vCPUs, summing to 5.4 min.", "r²SCAN relaxation in a fixed cell, 6 runs (cell with vacuum, 6 steps): from 35 s (24 atoms, 50 k-points) to 2.4 min (48 atoms, 16 k-points) on 16 vCPUs, summing to 7.5 min.", "r²SCAN single point, 10 runs: from 25 s (12 atoms, 720 k-points) to 2.2 min (48 atoms, 42 k-points, cell with vacuum) on 16 vCPUs, summing to 12 min.", "Together these used 6.5 vCPU-hours.", "These runs were for 6 cuts of its faces together."]}}